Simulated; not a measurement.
{"formula": "InSbS", "space_group": "Cm", "property": "surface energy and band edges", "of": {"face": "(0 0 1)", "terminations": ["Sb, with Sb at 1.51 Å and In at 1.70 Å beneath it as cut", "S, with In at 1.39 Å beneath it as cut"]}, "method": {"name": "r²SCAN+rVV10 on a slab", "program": "dft"}, "notes": ["The cut breaks no bond between nearest neighbours.", "The slab's two sides differ, so its energy and stress are their means, and any pair of numbers is in the order of the terminations.", "The slab is bare and stoichiometric. A learned potential (PET-OMat) chose its cut.", "The values leave out spin–orbit coupling.", "The remaining notes are on the crystal's structure and ground state.", "Without spin–orbit coupling, a narrow gap in r²SCAN+rVV10 of a compound of Sb, Te, Hg or Tl can be too wide as well as too narrow."], "caution": "Some of these results are doubtful; see the notes after them.", "values": {"mean_surface_energy_J_per_m2": null, "ionisation_energy_eV": null, "electron_affinity_eV": null}, "structure": {"cell": {"a": 12.817, "b": 4.022, "c": 7.246, "beta": 116.95}, "sites": [["In", "2a", 0, 0, 0], ["In", "2a", 0.2284, 0, 0.6379], ["Sb", "2a", 0.2304, 0, 0.0294], ["Sb", "2a", 0.8893, 0, 0.2636], ["S", "2a", 0.4455, 0, 0.7499], ["S", "2a", 0.6428, 0, 0.4222]], "relaxed_in": "r²SCAN+rVV10", "starting_structure": "a calculated one from the Alexandria database", "slab": {"atoms": 18, "thickness_A": 19.4, "surface_cell": {"a": 4.02, "b": 6.72, "gamma": 107.4}}}, "ground_state": {"method": "r²SCAN+rVV10", "program": "dft", "energy_above_hull_meV_per_atom": 70, "magnetic_order": "none"}, "notes_on_the_results": {"notes": ["As cut, the slab seems to have an electric field inside, from a polar cut or from charge that passes between its sides, and it wasn't relaxed. Another termination of this face needn't have one. Such a field tilts a slab's levels, and makes its energy depend on its thickness. So its figures are unreliable, and none is given as a value.", "The remaining notes are on the crystal's structure and ground state.", "The crystal lies 70 meV per atom above another structure of this formula, one from our own calculations in space group Pnma."], "on_the_method": {"known_error": "None applies, since it gives no value."}}, "run_times": {"this_property": ["The learned potential PET-OMat, first guess at the structure, which DFT may not use (6 atoms): 7 s on 4 vCPUs (AMD EPYC).", "The learned potential PET-OMat, screening and relaxations of candidate slabs, 5 runs (at most 128 atoms): from 50 s (1 face) to 5.4 min (13 faces) on 16 vCPUs, summing to 10 min.", "r²SCAN+rVV10 single point, 15 runs: from 13 s (24 atoms, 15 k-points, cell with vacuum) to 1.8 min (48 atoms, 56 k-points, cell with vacuum) on 16 vCPUs (AMD EPYC), summing to 10 min.", "r²SCAN+rVV10 single point, 7 runs: from 8 s (6 atoms, 60 k-points) to 39 s (18 atoms, 15 k-points, cell with vacuum) on 4 vCPUs (AMD EPYC), summing to 1.8 min.", "r²SCAN+rVV10 relaxation in a fixed cell, 2 runs (cell with vacuum): 46 s (36 atoms, 6 k-points, 9 steps) and 76 s (54 atoms, 8 k-points, 8 steps) on 16 vCPUs (AMD EPYC).", "r²SCAN+rVV10 single point with band energies (54 atoms, 12 k-points, bands at 17 k-points, cell with vacuum): 1.7 min on 16 vCPUs (AMD EPYC).", "r²SCAN+rVV10 single point with band energies, 2 runs (6 atoms, bands at 1 k-point): 6 s (45 k-points) and 10 s (108 k-points) on 4 vCPUs (AMD EPYC).", "HSE06 single point with band energies (6 atoms, 108 k-points, bands at 6 k-points): 24 s on 16 vCPUs (AMD EPYC).", "HSE06 single point (36 atoms, 6 k-points, cell with vacuum): 99 s on 16 vCPUs (AMD EPYC).", "Together these used 7.2 vCPU-hours.", "These runs were for 6 cuts of its faces together."]}}